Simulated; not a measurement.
{"series": "Guests making the same hops into vacancies of amorphous TaB₂: hop 4, between sites of Ta", "what_changes": "the guest", "about": "These values are gathered from the members' own records, and the series may have further members that aren't given here. A pair of members is compared in the methods that have both. The methods disagree on it if two put it in opposite orders, each by more than any stated margin, and it's otherwise too close to tell if one is within that margin. Signs are counted likewise. A percentage is null where the mean size is within the margin. Agreement between methods doesn't show that they're right.", "quantities": [{"quantity": "the energy of putting the guest on that site, against both elements, in eV", "methods_and_checks": ["Plane-wave PAW DFT, on paths that a learned potential proposed, in cells of 100 to 120 atoms that learned potentials quenched. The other methods are single points on them, and PBEsol's and RPBE's are scaled to their own volumes. This sort of host hasn't been checked. In metallic glasses, changes between guests in the main method's mean activation over the host's own atom missed those in measured activation energies of diffusion by 105% of their size. Sites differ, and one guest's barriers in one host scatter by a median 60% of their mean."], "members": [{"member": "Li", "r²SCAN": 1.02, "PBEsol": 1.2, "RPBE": 1.04}, {"member": "Be", "r²SCAN": 1.55, "PBEsol": 1.56, "RPBE": 1.44}, {"member": "B", "r²SCAN": 2.46, "PBEsol": 2.37, "RPBE": 2.29}, {"member": "Mg", "r²SCAN": 1.69, "PBEsol": 1.84, "RPBE": 1.74}, {"member": "Al", "r²SCAN": 1.62, "PBEsol": 1.64, "RPBE": 1.56}, {"member": "Si", "r²SCAN": 3.1, "PBEsol": 2.8, "RPBE": 2.88}, {"member": "P", "r²SCAN": 3.62, "PBEsol": 3.29, "RPBE": 3.38}, {"member": "K", "r²SCAN": 5.98, "PBEsol": 6.0, "RPBE": 6.15}, {"member": "V", "r²SCAN": -0.46, "PBEsol": -0.41, "RPBE": -0.42}, {"member": "Cr"}, {"member": "Mn"}, {"member": "Fe"}, {"member": "Co"}, {"member": "Ni"}, {"member": "Cu", "r²SCAN": 1.65, "PBEsol": 1.65, "RPBE": 1.62}, {"member": "Zn", "r²SCAN": 2.28, "PBEsol": 2.3, "RPBE": 2.28}, {"member": "Ga", "r²SCAN": 2.85, "PBEsol": 2.77, "RPBE": 2.79}, {"member": "Ge", "r²SCAN": 4.34, "PBEsol": 3.99, "RPBE": 4.05}, {"member": "Y", "r²SCAN": 0.85, "PBEsol": 0.64, "RPBE": 0.77}, {"member": "Zr", "r²SCAN": 0.22, "PBEsol": 0.14, "RPBE": 0.17}, {"member": "Nb", "r²SCAN": -0.01, "PBEsol": -0.03, "RPBE": -0.05}, {"member": "Mo", "r²SCAN": 0.4, "PBEsol": 0.3, "RPBE": 0.29}, {"member": "Ru", "PBEsol": 0.59, "RPBE": 0.54}, {"member": "Rh", "r²SCAN": 0.41, "PBEsol": 0.41, "RPBE": 0.39}, {"member": "Pd", "r²SCAN": 1.3, "PBEsol": 1.19, "RPBE": 1.22}, {"member": "Ag", "r²SCAN": 3.32, "PBEsol": 3.15, "RPBE": 3.2}, {"member": "In", "r²SCAN": 4.38, "PBEsol": 4.3, "RPBE": 4.39}, {"member": "Sn", "r²SCAN": 5.04, "PBEsol": 4.76, "RPBE": 4.74}, {"member": "Sb", "r²SCAN": 5.83, "PBEsol": 5.36, "RPBE": 5.39}, {"member": "La", "r²SCAN": 3.76, "PBEsol": 3.47, "RPBE": 3.43}, {"member": "Hf", "r²SCAN": 0.02, "PBEsol": 0.02, "RPBE": 0.09}, {"member": "W", "r²SCAN": 0.72, "PBEsol": 0.6, "RPBE": 0.6}, {"member": "Re", "r²SCAN": 0.83, "PBEsol": 0.77, "RPBE": 0.74}, {"member": "Ir", "r²SCAN": 0.65, "PBEsol": 0.69, "RPBE": 0.61}, {"member": "Pt", "r²SCAN": 1.1, "PBEsol": 1.09, "RPBE": 1.06}, {"member": "Au", "r²SCAN": 3.1, "PBEsol": 2.95, "RPBE": 2.96}, {"member": "Bi", "r²SCAN": 6.11, "PBEsol": 5.51, "RPBE": 5.65}]}, {"quantity": "the guest's binding to the vacancy, positive where they attract, in eV", "methods_and_checks": ["Plane-wave PAW DFT, on paths that a learned potential proposed, in cells of 100 to 120 atoms that learned potentials quenched. The other methods are single points on them, and PBEsol's and RPBE's are scaled to their own volumes. This sort of host hasn't been checked. In metallic glasses, changes between guests in the main method's mean activation over the host's own atom missed those in measured activation energies of diffusion by 105% of their size. Sites differ, and one guest's barriers in one host scatter by a median 60% of their mean."], "members": [{"member": "Li", "note": "The guest's places with and without the vacancy are 1.2 Å apart, so the difference between two sites might count as binding."}, {"member": "Be", "note": "Its record lists a doubt.", "r²SCAN": -0.1, "PBEsol": -0.13, "RPBE": -0.08}, {"member": "B", "note": "Its record lists a doubt.", "r²SCAN": -0.57, "PBEsol": -0.66, "RPBE": -0.57}, {"member": "Mg", "note": "The pair falls from its start with hardly any barrier, so that is no resting place."}, {"member": "Al", "r²SCAN": -0.05, "PBEsol": -0.08, "RPBE": -0.05}, {"member": "Si", "r²SCAN": 0.08, "PBEsol": 0.06, "RPBE": 0.07}, {"member": "P", "note": "Its record lists a doubt.", "r²SCAN": 0.46, "PBEsol": 0.32, "RPBE": 0.34}, {"member": "K", "note": "The guest's places with and without the vacancy are 1.6 Å apart, so the difference between two sites might count as binding."}, {"member": "V", "r²SCAN": -0.42, "PBEsol": -0.39, "RPBE": -0.37}, {"member": "Cr"}, {"member": "Mn"}, {"member": "Fe"}, {"member": "Co"}, {"member": "Ni"}, {"member": "Cu", "note": "The guest's places with and without the vacancy are 1.3 Å apart, so the difference between two sites might count as binding."}, {"member": "Zn", "note": "The guest's places with and without the vacancy are 1.3 Å apart, so the difference between two sites might count as binding."}, {"member": "Ga", "note": "The guest's places with and without the vacancy are 1.7 Å apart, so the difference between two sites might count as binding."}, {"member": "Ge", "note": "The guest's places with and without the vacancy are 1.4 Å apart, so the difference between two sites might count as binding."}, {"member": "Y", "r²SCAN": 0.55, "PBEsol": 0.46, "RPBE": 0.43}, {"member": "Zr", "r²SCAN": 0.69, "RPBE": 0.61}, {"member": "Nb", "r²SCAN": 0.1, "PBEsol": 0.08, "RPBE": 0.07}, {"member": "Mo", "r²SCAN": -0.22, "PBEsol": -0.19, "RPBE": -0.22}, {"member": "Ru", "r²SCAN": -0.41, "RPBE": -0.4}, {"member": "Rh", "r²SCAN": -0.45, "PBEsol": -0.52, "RPBE": -0.43}, {"member": "Pd", "note": "The guest's places with and without the vacancy are 1.3 Å apart, so the difference between two sites might count as binding."}, {"member": "Ag", "note": "The guest's places with and without the vacancy are 1.4 Å apart, so the difference between two sites might count as binding."}, {"member": "In", "note": "The guest's places with and without the vacancy are 2.8 Å apart, so the difference between two sites would count as binding."}, {"member": "Sn", "note": "The guest's places with and without the vacancy are 1.1 Å apart, so the difference between two sites might count as binding."}, {"member": "Sb", "note": "The guest's places with and without the vacancy are 1.2 Å apart, so the difference between two sites might count as binding."}, {"member": "La", "note": "The pair falls from its start with hardly any barrier, so that is no resting place."}, {"member": "Hf", "r²SCAN": 0.49, "PBEsol": 0.45, "RPBE": 0.46}, {"member": "W", "r²SCAN": -0.28, "PBEsol": -0.25, "RPBE": -0.28}, {"member": "Re", "r²SCAN": -0.36, "PBEsol": -0.32, "RPBE": -0.36}, {"member": "Ir", "note": "Its record lists a doubt.", "r²SCAN": -0.44, "PBEsol": -0.54, "RPBE": -0.43}, {"member": "Pt", "note": "The guest's places with and without the vacancy are 1.3 Å apart, so the difference between two sites might count as binding."}, {"member": "Au", "note": "The guest's places with and without the vacancy are 1.4 Å apart, so the difference between two sites might count as binding."}, {"member": "Bi", "note": "Its record lists a doubt.", "r²SCAN": 1.18, "PBEsol": 1.11, "RPBE": 1.14}]}, {"quantity": "the hop's barrier, in eV", "methods_and_checks": ["Plane-wave PAW DFT, on paths that a learned potential proposed, in cells of 100 to 120 atoms that learned potentials quenched. The other methods are single points on them, and PBEsol's and RPBE's are scaled to their own volumes. This sort of host hasn't been checked. In metallic glasses, changes between guests in the main method's mean activation over the host's own atom missed those in measured activation energies of diffusion by 105% of their size. Sites differ, and one guest's barriers in one host scatter by a median 60% of their mean."], "members": [{"member": "Li", "note": "The guest hardly rests at its start, as its path rises by under 0.05 eV, on the band or in the single points."}, {"member": "Be", "note": "Its record lists a doubt.", "r²SCAN": 0.66, "PBEsol": 0.58, "RPBE": 0.64}, {"member": "B", "note": "From both sites the guest relaxed to within 1 Å of one place, so it makes no hop between them."}, {"member": "Mg", "note": "The guest hardly rests at its start, as its path rises by under 0.05 eV, on the band or in the single points."}, {"member": "Al", "r²SCAN": 0.29, "PBEsol": 0.19, "RPBE": 0.26}, {"member": "Si", "note": "From both sites the guest relaxed to within 1 Å of one place, so it makes no hop between them."}, {"member": "P", "note": "From both sites the guest relaxed to within 1 Å of one place, so it makes no hop between them."}, {"member": "K", "note": "From both sites the guest relaxed to within 1 Å of one place, so it makes no hop between them."}, {"member": "V", "r²SCAN": 1.01, "PBEsol": 1.13, "RPBE": 1.05}, {"member": "Cr"}, {"member": "Mn"}, {"member": "Fe"}, {"member": "Co"}, {"member": "Ni"}, {"member": "Cu", "r²SCAN": 0.16, "PBEsol": 0.2, "RPBE": 0.15}, {"member": "Zn", "note": "The guest hardly rests at its start, as its path rises by under 0.05 eV, on the band or in the single points."}, {"member": "Ga", "note": "Its record lists a doubt.", "r²SCAN": 0.16, "PBEsol": 0.11, "RPBE": 0.09}, {"member": "Ge", "note": "From both sites the guest relaxed to within 1 Å of one place, so it makes no hop between them."}, {"member": "Y", "r²SCAN": 0.09, "PBEsol": 0.19, "RPBE": 0.09}, {"member": "Zr", "r²SCAN": 0.54, "PBEsol": 0.52, "RPBE": 0.53}, {"member": "Nb", "r²SCAN": 0.98, "PBEsol": 0.91, "RPBE": 0.92}, {"member": "Mo", "r²SCAN": 1.38, "PBEsol": 1.34, "RPBE": 1.3}, {"member": "Ru", "r²SCAN": 1.06, "PBEsol": 1.09, "RPBE": 0.99}, {"member": "Rh", "r²SCAN": 0.7, "PBEsol": 0.62, "RPBE": 0.61}, {"member": "Pd", "note": "Its record lists a doubt.", "r²SCAN": 0.46, "PBEsol": 0.58, "RPBE": 0.46}, {"member": "Ag", "note": "Its record lists a doubt.", "r²SCAN": 0.27, "PBEsol": 0.33, "RPBE": 0.26}, {"member": "In", "note": "From both sites the guest relaxed to within 1 Å of one place, so it makes no hop between them."}, {"member": "Sn", "note": "The guest hardly rests at its start, as its path rises by under 0.05 eV, on the band or in the single points."}, {"member": "Sb", "note": "Its record lists a doubt.", "r²SCAN": 0.51, "PBEsol": 0.55, "RPBE": 0.49}, {"member": "La", "note": "The guest hardly rests at its start, as its path rises by under 0.05 eV, on the band or in the single points."}, {"member": "Hf", "r²SCAN": 0.67, "PBEsol": 0.6, "RPBE": 0.62}, {"member": "Ta", "r²SCAN": 1.09, "PBEsol": 0.97, "RPBE": 1.02}, {"member": "W", "r²SCAN": 1.64, "PBEsol": 1.54, "RPBE": 1.52}, {"member": "Re", "r²SCAN": 1.69, "PBEsol": 1.57, "RPBE": 1.54}, {"member": "Ir", "note": "Its record lists a doubt.", "r²SCAN": 0.95, "PBEsol": 0.71, "RPBE": 0.79}, {"member": "Pt", "r²SCAN": 0.39, "PBEsol": 0.46, "RPBE": 0.36}, {"member": "Au", "note": "Its record lists a doubt.", "r²SCAN": 0.35, "PBEsol": 0.42, "RPBE": 0.33}, {"member": "Bi", "note": "From both sites the guest relaxed to within 1 Å of one place, so it makes no hop between them."}]}, {"quantity": "the energy of forming the vacancy beside the guest and making the hop, over that for the host's own atom, in eV", "methods_and_checks": ["Plane-wave PAW DFT, on paths that a learned potential proposed, in cells of 100 to 120 atoms that learned potentials quenched. The other methods are single points on them, and PBEsol's and RPBE's are scaled to their own volumes. This sort of host hasn't been checked. In metallic glasses, changes between guests in the main method's mean activation over the host's own atom missed those in measured activation energies of diffusion by 105% of their size. Sites differ, and one guest's barriers in one host scatter by a median 60% of their mean."], "members": [{"member": "Li", "note": "The guest hardly rests at its start, as its path rises by under 0.05 eV, on the band or in the single points."}, {"member": "Be", "note": "Its record lists a doubt.", "r²SCAN": -0.33, "PBEsol": -0.27, "RPBE": -0.29}, {"member": "B", "note": "From both sites the guest relaxed to within 1 Å of one place, so it makes no hop between them."}, {"member": "Mg", "note": "The guest hardly rests at its start, as its path rises by under 0.05 eV, on the band or in the single points."}, {"member": "Al", "r²SCAN": -0.74, "PBEsol": -0.7, "RPBE": -0.7}, {"member": "Si", "note": "From both sites the guest relaxed to within 1 Å of one place, so it makes no hop between them."}, {"member": "P", "note": "From both sites the guest relaxed to within 1 Å of one place, so it makes no hop between them."}, {"member": "K", "note": "From both sites the guest relaxed to within 1 Å of one place, so it makes no hop between them."}, {"member": "V", "r²SCAN": 0.34, "PBEsol": 0.55, "RPBE": 0.41}, {"member": "Cr"}, {"member": "Mn"}, {"member": "Fe"}, {"member": "Co"}, {"member": "Ni"}, {"member": "Cu", "note": "The guest's places with and without the vacancy are 1.3 Å apart, so the difference between two sites might count as binding."}, {"member": "Zn", "note": "The guest hardly rests at its start, as its path rises by under 0.05 eV, on the band or in the single points."}, {"member": "Ga", "note": "The guest's places with and without the vacancy are 1.7 Å apart, so the difference between two sites might count as binding."}, {"member": "Ge", "note": "From both sites the guest relaxed to within 1 Å of one place, so it makes no hop between them."}, {"member": "Y", "r²SCAN": -1.54, "PBEsol": -1.23, "RPBE": -1.36}, {"member": "Zr", "r²SCAN": -1.24, "PBEsol": -1.08, "RPBE": -1.1}, {"member": "Nb", "r²SCAN": -0.2, "PBEsol": -0.14, "RPBE": -0.16}, {"member": "Mo", "r²SCAN": 0.52, "PBEsol": 0.56, "RPBE": 0.5}, {"member": "Ru", "PBEsol": 0.5, "RPBE": 0.37}, {"member": "Rh", "r²SCAN": 0.06, "PBEsol": 0.17, "RPBE": 0.03}, {"member": "Pd", "note": "The guest's places with and without the vacancy are 1.3 Å apart, so the difference between two sites might count as binding."}, {"member": "Ag", "note": "The guest's places with and without the vacancy are 1.4 Å apart, so the difference between two sites might count as binding."}, {"member": "In", "note": "From both sites the guest relaxed to within 1 Å of one place, so it makes no hop between them."}, {"member": "Sn", "note": "The guest hardly rests at its start, as its path rises by under 0.05 eV, on the band or in the single points."}, {"member": "Sb", "note": "The guest's places with and without the vacancy are 1.2 Å apart, so the difference between two sites might count as binding."}, {"member": "La", "note": "The guest hardly rests at its start, as its path rises by under 0.05 eV, on the band or in the single points."}, {"member": "Hf", "r²SCAN": -0.91, "PBEsol": -0.82, "RPBE": -0.86}, {"member": "W", "r²SCAN": 0.84, "PBEsol": 0.82, "RPBE": 0.78}, {"member": "Re", "r²SCAN": 0.97, "PBEsol": 0.92, "RPBE": 0.89}, {"member": "Ir", "note": "Its record lists a doubt.", "r²SCAN": 0.3, "PBEsol": 0.28, "RPBE": 0.2}, {"member": "Pt", "note": "The guest's places with and without the vacancy are 1.3 Å apart, so the difference between two sites might count as binding."}, {"member": "Au", "note": "The guest's places with and without the vacancy are 1.4 Å apart, so the difference between two sites might count as binding."}, {"member": "Bi", "note": "From both sites the guest relaxed to within 1 Å of one place, so it makes no hop between them."}]}]}